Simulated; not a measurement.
{"formula": "Pd12Cu5Au", "space_group": "C2/m", "property": "relaxed structure and formation energy", "method": {"name": "r²SCAN", "program": "dft", "known_error": "On alloys and other crystals with few anions or none in our tests, it missed measured formation enthalpies by 0.05 eV per atom and volumes by 1.5% on average. Its competing phases and elements may have used any of our builds. Put on one zero, their energies agreed within 0.13 meV per atom in nine of ten, but about one magnetic run in fifty ended in another state."}, "notes": ["A learned potential took the relaxation's first steps, and DFT finished it. No distortion of lower symmetry was looked for, except any that an order of spins or orbitals brings, so the crystal may be unstable against one.", "The values with spin–orbit coupling rest on a further run, with no atom moved. All the others leave it out.", "The hull is built from a list of measured and predicted phases of these elements, in the same method. Most of those were relaxed by a learned potential and then loosely by DFT, which in a few left the potential's cell as it was.", "In our tests the cohesive energies of 22 transition metals missed by 0.4 eV per atom on average, and a compound carries its elements' errors in proportion.", "The states at the Fermi level are averaged over about 0.1 eV.", "A label such as Pd1 counts that element's sites, in the structure's order.", "The formation energy is relative to fcc Pd (ferromagnetic in r²SCAN, unlike the real metal; the moments lower that metal by about 10 meV per Pd atom), fcc Cu and fcc Au.", "Our list of phases has no other structure of this formula, so none was compared."], "structure": {"cell": {"a": 14.071, "b": 8.22, "c": 4.687, "beta": 109.03}, "sites": [["Pd", "4g", 0, 0.33, 0], ["Pd", "4h", 0, 0.159, 0.5], ["Pd", "8j", 0.1666, 0.1613, 0.9953], ["Pd", "8j", 0.1699, 0.3354, 0.4999], ["Cu", "2a", 0, 0, 0], ["Cu", "4i", 0.1656, 0, 0.4941], ["Cu", "4i", 0.3313, 0, 0.9934], ["Au", "2d", 0, 0.5, 0.5]], "relaxed_in": "r²SCAN", "before_relaxation": {"source": "a calculated one from the Alexandria database", "space_group": "C2/m", "cell": {"a": 14.205, "b": 8.325, "c": 4.75, "beta": 109.01}, "sites": [["Pd", "4g", 0, 0.3301, 0], ["Pd", "4h", 0, 0.1593, 0.5], ["Pd", "8j", 0.1667, 0.1617, 0.9959], ["Pd", "8j", 0.1697, 0.3349, 0.5], ["Cu", "2a", 0, 0, 0], ["Cu", "4i", 0.1657, 0, 0.4949], ["Cu", "4i", 0.3315, 0, 0.9938], ["Au", "2d", 0, 0.5, 0.5]]}}, "values": {"formation_energy_eV_per_atom": -0.055, "energy_above_hull_meV_per_atom": 26, "cohesive_energy_eV_per_atom": 4.06, "band_gap_eV": 0.0, "states_at_fermi_level_per_eV_per_atom": 1.09, "unenhanced_sommerfeld_coefficient_mJ_per_K2_per_mol_of_atoms": 2.58, "density_g_per_cm3": 11.61, "volume_Å3_per_atom": 14.24, "magnetic_order": "none", "formation_energy_with_spin_orbit_eV_per_atom": -0.058, "band_gap_with_spin_orbit_eV": 0.0, "states_at_fermi_level_with_spin_orbit_per_eV_per_atom": 1.07, "dimensions_of_bonding": 3, "is_polar": false, "nearest_neighbours_Å": {"Pd–Pd": 2.61, "Pd–Cu": 2.67, "Pd–Au": 2.73}, "neighbours": {"Pd1": "3 Cu (1 at 2.71 and 2 at 2.75 Å), 2 Au at 2.73 Å and 7 Pd (4 at 2.73, 2 at 2.75 and 1 at 2.79 Å) [cuboctahedron]", "Pd2 and Pd4": "7 Pd at 2.61 to 2.80 Å, 4 Cu at 2.67 to 2.76 Å and 1 Au at 2.75 to 2.80 Å [cuboctahedron]", "Pd3": "7 Pd at 2.65 to 2.75 Å and 5 Cu at 2.67 to 2.78 Å [cuboctahedron]", "Cu1 and Cu2": "10 Pd at 2.67 to 2.76 Å and 2 Cu at 2.70 to 2.71 Å [cuboctahedron]", "Cu3": "10 Pd at 2.67 to 2.78 Å, 1 Cu at 2.71 Å and 1 Au at 2.76 Å [cuboctahedron]", "Au": "10 Pd (4 at 2.73, 4 at 2.75 and 2 at 2.80 Å) and 2 Cu at 2.76 Å [cuboctahedron]"}, "lowest_mixture_of_other_formulas": [{"formula": "PdCu", "space_group": "Pm-3m", "share_of_atoms": 0.556, "formation_energy_eV_per_atom": -0.124, "structure_is_from": "the Materials Project"}, {"formula": "Pd3Au", "space_group": "Pm-3m", "share_of_atoms": 0.222, "formation_energy_eV_per_atom": -0.055, "structure_is_from": "the Materials Project"}, {"formula": "Pd", "share_of_atoms": 0.222}], "energy_above_that_mixture_meV_per_atom": 26}, "notes_on_the_results": {"notes": ["No lower state came from starting with parallel or opposed spins. The first, coarse run had moments, which died in the relaxation."]}, "run_times": {"relaxation_and_ground_state": ["The learned potential PET-MAD, first guess at the structure, which DFT may not use (18 atoms): 12 s on 4 vCPUs (AMD EPYC).", "r²SCAN single point (18 atoms, 45 k-points, spin-polarised): 34 s on 4 vCPUs (Intel Xeon).", "r²SCAN single point, 13 runs (18 atoms): from 14 s (135 k-points, spin-polarised, light settings) to 70 s (768 k-points) on 16 vCPUs, summing to 7.2 min.", "r²SCAN relaxation, 2 runs (18 atoms, 144 k-points, spin-polarised, 5 steps): 61 s to 3.1 min each on 16 vCPUs (Intel Xeon).", "r²SCAN single point with band energies (18 atoms, 189 k-points, bands at 222 k-points): 51 s on 16 vCPUs (Intel Xeon).", "r²SCAN single point with density of states (18 atoms, 75 k-points, 600-point k-mesh for the density of states): 27 s on 16 vCPUs (Intel Xeon).", "r²SCAN+SOC single point with density of states (18 atoms, 75 k-points, 600-point k-mesh for the density of states): 2.5 min on 16 vCPUs (Intel Xeon).", "Together these used 4.1 vCPU-hours."]}}